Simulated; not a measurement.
{"formula": "Ni3VO4(AsO4)", "space_group": "C2/m", "property": "relaxed structure and formation energy", "method": {"name": "r²SCAN+U (U = 2.4 eV on Ni and 1 eV on V)", "program": "dft", "known_error": "On oxides and halides with a U in our tests, it missed measured formation enthalpies by 0.03 eV per atom and volumes by 1% on average. Its competing phases and elements may have used any of our builds. Put on one zero, their energies agreed within 0.13 meV per atom in nine of ten, but about one magnetic run in fifty ended in another state."}, "notes": ["A learned potential took the relaxation's first steps, and DFT finished it. No distortion of lower symmetry was looked for, except any that an order of spins or orbitals brings, so the crystal may be unstable against one.", "The hull is built from a list of measured and predicted phases of these elements, in the same method. Most of those were relaxed by a learned potential and then loosely by DFT, which in a few left the potential's cell as it was.", "The energies of the metals with a U, and of O₂, F₂ and Cl₂, each have a shift that is fitted to measured formation enthalpies.", "A label such as Ni1 counts that element's sites, in the structure's order.", "The formation energy is relative to Ni's fitted energy, V's fitted energy, black As (not its usual form) and O₂'s fitted energy.", "Our list of phases has no other structure of this formula, so none was compared.", "The relaxed crystal is itself among the listed phases, one from the Materials Project.", "Its gap is called direct or indirect in the zone of the magnetic cell, which is twice as large as the crystal's primitive cell and folds its bands.", "In our tests on oxides of divalent Mn or Ni, the gap in r²SCAN with a U was mostly too narrow, by up to 1.8 eV.", "r²SCAN+U can choose the wrong magnetic order, or give one to a crystal that really has none."], "structure": {"cell": {"a": 11.34, "b": 5.923, "c": 8.205, "beta": 89.98}, "sites": [["Ni", "2a", 0, 0, 0], ["Ni", "2d", 0, 0.5, 0.5], ["Ni", "8j", 0.1319, 0.2493, 0.7473], ["V", "4i", 0.377, 0, 0.8823], ["As", "4i", 0.1251, 0, 0.383], ["O", "4i", 0.0036, 0, 0.2509], ["O", "4i", 0.247, 0, 0.2647], ["O", "4i", 0.2493, 0, 0.771], ["O", "4i", 0.4987, 0, 0.2536], ["O", "8j", 0.1181, 0.2659, 0.9977], ["O", "8j", 0.1212, 0.2363, 0.4981]], "relaxed_in": "r²SCAN+U (U = 2.4 eV on Ni and 1 eV on V)", "before_relaxation": {"source": "a calculated one from the Materials Project", "space_group": "C2/m", "cell": {"a": 11.463, "b": 6.02, "c": 8.308, "beta": 90.05}, "sites": [["Ni", "2a", 0, 0, 0], ["Ni", "2d", 0, 0.5, 0.5], ["Ni", "8j", 0.132, 0.2494, 0.7471], ["V", "4i", 0.377, 0, 0.8814], ["As", "4i", 0.1241, 0, 0.3835], ["O", "4i", 0.0024, 0, 0.2487], ["O", "4i", 0.248, 0, 0.2666], ["O", "4i", 0.2483, 0, 0.7695], ["O", "4i", 0.4974, 0, 0.2542], ["O", "8j", 0.1186, 0.2649, 0.998], ["O", "8j", 0.1203, 0.2374, 0.4988]]}}, "values": {"formation_energy_eV_per_atom": -1.657, "energy_above_hull_meV_per_atom": 0, "band_gap_eV": 2.88, "gap_is_direct": false, "least_direct_gap_eV": 2.91, "density_g_per_cm3": 5.18, "volume_Å3_per_atom": 10.6, "magnetic_order": "antiferromagnetic", "kind_of_order_is_decided_in_this_method": true, "net_moment_μB_per_formula_unit": 0.0, "dimensions_of_bonding": 3, "is_polar": false, "nearest_neighbours_Å": {"As–O": 1.69, "V–O": 1.7, "Ni–O": 2.0}, "neighbours": {"Ni1, Ni2 and Ni3": "6 O at 2.00 to 2.13 Å [NiO₆ octahedron, angles 81 to 99°]", "V": "4 O (2 at 1.70, 1 at 1.71 and 1 at 1.80 Å) [VO₄ tetrahedron]", "As": "4 O (3 at 1.69 and 1 at 1.75 Å) [AsO₄ tetrahedron]", "O1": "1 As at 1.75 Å and 3 Ni (1 at 2.06 and 2 at 2.13 Å)", "O2 and O6": "1 As at 1.69 Å and 2 Ni at 2.03 to 2.08 Å", "O3 and O5": "1 V at 1.70 to 1.71 Å and 2 Ni at 2.00 to 2.07 Å", "O4": "1 V at 1.80 Å and 3 Ni (1 at 2.02 and 2 at 2.10 Å)"}, "shortest_distances_of_other_pairs_Å": {"Ni–Ni": 2.93, "Ni–V": 3.34, "V–V": 3.39}, "lowest_mixture_of_other_formulas": [{"formula": "Ni3(AsO4)2", "space_group": "Cmce", "share_of_atoms": 0.5, "formation_energy_eV_per_atom": -1.414, "structure_is_from": "the Materials Project"}, {"formula": "Ni3V2O8", "space_group": "Cmce", "share_of_atoms": 0.5, "formation_energy_eV_per_atom": -1.895, "structure_is_from": "the Materials Project"}], "energy_above_that_mixture_meV_per_atom": -2}, "notes_on_the_results": {"notes": ["Through its 6 O, Ni1 shares edges with 4 Ni, and corners with 4 V and 2 As. Through its 6 O, Ni2 shares edges with 4 Ni, and corners with 2 V and 4 As. Through its 6 O, Ni3 shares edges with 4 Ni, and corners with 3 V and 3 As. Through its 4 O, V shares corners with 9 Ni. Through its 4 O, As shares corners with 9 Ni.", "Occupations of the d shells' natural orbitals, out of 1 for each spin, with U = 2.4 eV on Ni and 1 eV on V: Ni1, majority 1.00 × 3, 0.99 × 2 and minority 1.00, 0.99 × 2, 0.14 × 2; Ni2, majority 1.00 × 3, 0.99 × 2 and minority 1.00, 0.99 × 2, 0.14, 0.13; Ni3, majority 1.00 × 3, 0.99 × 2 and minority 1.00, 0.99 × 2, 0.14, 0.13; V, majority 0.36, 0.35, 0.33, 0.31, 0.28 and minority 0.35, 0.34, 0.32, 0.30, 0.27."]}, "run_times": {"relaxation_and_ground_state": ["The learned potential PET-OMat, first guess at the structure, which DFT may not use (26 atoms): 11 s on 4 vCPUs (AMD EPYC).", "r²SCAN+U single point, 17 runs (spin-polarised): from 7 s (26 atoms, 24 k-points, light settings) to 67 s (52 atoms, 96 k-points) on 16 vCPUs (AMD EPYC), summing to 5.6 min.", "r²SCAN+U single point, 11 runs (26 atoms, light settings): from 16 s (24 k-points) to 25 s (24 k-points, spin-polarised) on 4 vCPUs (AMD EPYC), summing to 3.6 min.", "r²SCAN+U relaxation (26 atoms, 36 k-points, spin-polarised, 6 steps): 23 s on 16 vCPUs (AMD EPYC).", "r²SCAN+U single point with band energies, 2 runs (52 atoms, 96 k-points, spin-polarised): 94 s (bands at 30 k-points) and 2.0 min (bands at 52 k-points) on 16 vCPUs (AMD EPYC).", "Together these used 2.8 vCPU-hours."]}}